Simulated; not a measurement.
{"formula": "Na2CdUCl8", "space_group": "P2/m", "property": "relaxed structure and formation energy", "method": {"name": "r²SCAN+U (U = 1 eV on uranium)", "program": "our DFT code", "known_error": "On oxides and halides of Ce and uranium in our tests, it missed measured formation enthalpies by 0.04 eV per atom on average."}, "notes": ["A learned potential took the relaxation's first steps, and DFT finished it. No distortion of lower symmetry was looked for, except any that an order of spins or orbitals brings, so the crystal may be unstable against one.", "The values with spin–orbit coupling rest on a further run, with no atom moved and the spins started along c. All the others leave it out.", "The hull is built from a list of measured and predicted phases of these elements, in the same method. Most of those were relaxed by a learned potential and then loosely by DFT, which in a few left the potential's cell as it was.", "The energies of the metals with a U, and of O₂, F₂ and Cl₂, each have a shift that is fitted to measured formation enthalpies.", "A label such as Cl1 counts that element's sites, in the structure's order.", "The formation energy is relative to bcc Na, hcp Cd, uranium's fitted energy and Cl₂'s fitted energy.", "Our list of phases has no other structure of this formula, so none was compared.", "The moments on uranium are the spins alone, without the orbital moment, which opposes the spin and is usually as large or larger. The real moments on uranium, and their order, may be quite different, or they may vanish.", "Uranium has no stable isotope, so this crystal is radioactive.", "The formation energy isn't corrected for spin–orbit coupling.", "In our tests on UO₂, CeO₂ and CeF₃, the gap in r²SCAN+U was about 1 to 3 eV too narrow (against the measured gaps in Chen and Kaltsoyannis, J. Phys. Chem. C 126, 11426, 2022; Lukens et al., Chemical Science, 2023; and Itoh et al., Journal of Luminescence, 2009).", "r²SCAN+U can choose the wrong magnetic order, or give one to a crystal that really has none."], "caution": "Some of these results are doubtful; see the notes after them.", "structure": {"cell": {"a": 6.246, "b": 8.235, "c": 6.459, "beta": 93.94}, "sites": [["Na", "2i", 0, 0.2357, 0], ["Cd", "1g", 0.5, 0, 0.5], ["U", "1h", 0.5, 0.5, 0.5], ["Cl", "2m", 0.2491, 0, 0.19], ["Cl", "2n", 0.2343, 0.5, 0.1694], ["Cl", "4o", 0.2732, 0.2636, 0.6594]], "relaxed_in": "r²SCAN+U (U = 1 eV on uranium)", "before_relaxation": {"source": "a calculated one from the Alexandria database", "space_group": "P2/m", "cell": {"a": 6.394, "b": 8.386, "c": 6.551, "beta": 94.99}, "sites": [["Na", "2i", 0, 0.2386, 0], ["Cd", "1g", 0.5, 0, 0.5], ["U", "1h", 0.5, 0.5, 0.5], ["Cl", "2m", 0.2364, 0, 0.2007], ["Cl", "2n", 0.2264, 0.5, 0.1786], ["Cl", "4o", 0.2902, 0.2681, 0.6656]]}}, "values": {"formation_energy_eV_per_atom": -1.888, "energy_above_hull_meV_per_atom": 29, "band_gap_eV": 1.85, "gap_is_direct": false, "least_direct_gap_eV": 1.88, "density_g_per_cm3": 3.41, "volume_Å3_per_atom": 27.62, "magnetic_order": "ferromagnetic", "kind_of_order_is_decided_in_this_method": false, "net_moment_μB_per_formula_unit": 2.0, "band_gap_with_spin_orbit_eV": 1.76, "dimensions_of_bonding": 3, "is_polar": false, "nearest_neighbours_Å": {"Cd–Cl": 2.46, "U–Cl": 2.61, "Na–Cl": 2.73}, "neighbours": {"Na": "6 Cl (2 at 2.73, 2 at 2.80 and 2 at 2.88 Å) [NaCl₆ octahedron, angles 78 to 96°]", "Cd": "6 Cl (2 at 2.46 and 4 at 2.82 Å, the nearest two 180° apart) [CdCl₆ octahedron, uneven bonds, angles 80 to 100°]", "U": "6 Cl (2 at 2.61 and 4 at 2.66 Å) [UCl₆ octahedron, angles 86 to 94°]", "Cl1": "1 Cd at 2.46 Å and 2 Na at 2.73 Å", "Cl2": "1 U at 2.61 Å and 2 Na at 2.80 Å", "Cl3": "1 U at 2.66 Å, 1 Cd at 2.82 Å and 1 Na at 2.88 Å"}, "shortest_distances_of_other_pairs_Å": {"Na–Na": 3.88}, "lowest_mixture_of_other_formulas": [{"formula": "Na2UCl6", "space_group": "P-31m", "share_of_atoms": 0.75, "formation_energy_eV_per_atom": -2.101, "structure_is_by_analogy": true}, {"formula": "CdCl2", "space_group": "R-3m", "share_of_atoms": 0.25, "formation_energy_eV_per_atom": -1.362, "structure_is_from": "the Materials Project"}], "energy_above_that_mixture_meV_per_atom": 29}, "repeats": [{"of": "relaxation and ground state", "report": ["VASP relaxed Na₂CdUCl₈ again in r²SCAN+U, from our DFT code's structure and magnetic order, with VASP's own PAW files. Our DFT code's values are in brackets.", "It has space group P2/m, with a = 6.241 Å (6.246 Å), b = 8.225 Å (8.235 Å), c = 6.443 Å (6.459 Å), β = 93.93° (93.94°), and no atom shifted by more than 0.020 Å within the cell.", "Formation energy: −1.888 eV per atom (−1.888).", "Volume: 27.49 Å³ per atom (27.62).", "Gap: 1.90 eV (1.85).", "Net moment: 2.00 μB per formula unit (2.00).", "Largest site moment: 1.88 μB (1.88).", "VASP's U acts within its atomic spheres, on other orbitals than our DFT code's, so the codes differ more than they would without a U. VASP's fitted energies for U and Cl were matched to our DFT code's results, so the formation energies agree partly by construction.", "The repeat ended in the magnetic order that it was started in.", "VASP can't search for the lowest filling of the f orbitals, so it was started from the one that our DFT code found, and kept that. Started from free atoms instead, it finds another filling, with a gap of about 1.7 eV, 5 meV per atom higher."], "run_times": {"this_calculation": ["The learned potential PET-OMat, finite-difference Hessian to precondition DFT's relaxation (12 atoms): 15 s on 4 vCPUs (Intel Xeon)."]}}], "notes_on_the_results": {"notes": ["The lowest orders that were compared lie within 1 meV per magnetic atom of each other, so in this method the crystal would order only below about 10 K, if at all, unless other pairs of spins couple more strongly.", "Through its 6 Cl, Na shares edges with 2 Na, and corners with 4 Cd and 4 U. Through its 6 Cl, Cd shares edges with 2 U, and corners with 8 Na. Through its 6 Cl, U shares edges with 2 Cd, and corners with 8 Na.", "The magnetic order is undecided, since the lowest states are too close to rank with confidence.", "Occupations of the f shells' natural orbitals, out of 1 for each spin, with U = 1 eV on uranium: U, majority 1.00 × 2, 0.15, 0.12, 0.07, 0.04 × 2 and minority 0.09 × 2, 0.08, 0.04 × 2, 0.03, 0.00. These 5f orbitals are found without spin–orbit coupling, which would mix them, so the real states are combinations of them.", "The electrons with a U may settle in several states, and this is the lowest that a search found in this cell.", "The band gap is indirect, from the zone-boundary point k = (0.5, 0.5, −0.5) to the zone-boundary point k = (0, 0.5, 0). Both edges of the gap belong to the majority spin. The least direct gap within one spin lies at the zone-boundary point k = (0.5, 0.5, −0.5). Here k is in the reciprocal axes of the conventional cell."]}, "run_times": {"relaxation_and_ground_state": ["The learned potential PET-OMat, first guess at the structure, which DFT may not use (12 atoms): 8 s on 4 vCPUs (Intel Xeon).", "Our DFT code, r²SCAN+U single point, 15 runs: from 8 s (12 atoms, 24 k-points, light settings) to 3.1 min (12 atoms, 36 k-points, spin-polarised) on 4 vCPUs, summing to 11 min.", "Our DFT code, r²SCAN+U single point, 3 runs (spin-polarised): from 35 s (12 atoms, 128 k-points) to 59 s (24 atoms, 64 k-points) on 16 vCPUs (Intel Xeon), summing to 2.2 min.", "Our DFT code, r²SCAN+U search for the lowest filling of the orbitals, 2 runs (12 atoms, 8 k-points, spin-polarised, light settings): 31 to 64 s each on 4 vCPUs.", "Our DFT code, r²SCAN+U relaxation (12 atoms, 36 k-points, spin-polarised, 9 steps): 1.9 min on 16 vCPUs (Intel Xeon).", "Our DFT code, r²SCAN+U single point with band energies, 2 runs (12 atoms, 128 k-points, spin-polarised): 40 s (bands at 54 k-points) and 42 s (bands at 91 k-points) on 16 vCPUs (Intel Xeon).", "Our DFT code, r²SCAN+U single point with band energies (12 atoms, 24 k-points, bands at 19 k-points, spin-polarised): 54 s on 4 vCPUs (Intel Xeon).", "Our DFT code, r²SCAN+U+SOC single point with band energies (12 atoms, 24 k-points, bands at 19 k-points): 84 s on 16 vCPUs (Intel Xeon).", "Together these used 2.8 vCPU-hours."]}}